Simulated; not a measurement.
{"formula": "LuAg2", "space_group": "I4/mmm", "property": "formation and cohesive energy", "units": {"formation energy": "eV per atom", "cohesive energy": "eV per atom"}, "notes": ["These energies are for 0 K, without zero-point motion, and without spin–orbit coupling unless their method names it.", "The starting structure is a calculated one from the Materials Project, with 3 atoms in the primitive cell.", "A method without structure_from relaxed the crystal itself. Its time sums all of its runs on this crystal, with any search of magnetic orders. A method with structure_from starts from that ground state, whose runs its time leaves out, and so does one with relaxed_again_from, which then relaxes the crystal by its own method. Runs on elements and free atoms, which many crystals share, are mostly left out too. Machines differ, so like runs' times can differ severalfold. K-points are counted before symmetry."], "calculated": {"learned potentials": [{"method": "MACE-MPA-0 (a learned potential that was trained on PBE), at its own relaxed structure and not DFT's", "program": "UPET 0.3.1; MACE 0.3.16; ASE 3.30", "values": {"formation energy": -0.352}, "vCPU_hours": 0.25, "longest_run": "The learned potentials MACE-MPA-0, PET-MAD, PET-OMat and PET-OMATPES, relaxation in each (2 atoms): 32 s on 4 vCPUs (AMD EPYC)", "time_is_shared_with": ["PET-MAD", "PET-OMATPES", "PET-OMat"]}, {"method": "PET-MAD (a learned potential that was trained on r²SCAN), at its own relaxed structure and not DFT's", "program": "UPET 0.3.1; MACE 0.3.16; ASE 3.30", "values": {"formation energy": -0.302}, "vCPU_hours": 0.25, "longest_run": "The learned potentials MACE-MPA-0, PET-MAD, PET-OMat and PET-OMATPES, relaxation in each (2 atoms): 32 s on 4 vCPUs (AMD EPYC)", "time_is_shared_with": ["PET-OMATPES", "PET-OMat", "MACE-MPA-0"]}, {"method": "PET-OMat (a learned potential that was trained on PBE), at its own relaxed structure and not DFT's", "program": "UPET 0.3.1; MACE 0.3.16; ASE 3.30", "values": {"formation energy": -0.35}, "vCPU_hours": 0.25, "longest_run": "The learned potentials MACE-MPA-0, PET-MAD, PET-OMat and PET-OMATPES, relaxation in each (2 atoms): 32 s on 4 vCPUs (AMD EPYC)", "time_is_shared_with": ["PET-MAD", "PET-OMATPES", "MACE-MPA-0"]}, {"method": "PET-OMATPES (a learned potential that was trained on r²SCAN), at its own relaxed structure and not DFT's", "program": "UPET 0.3.1; MACE 0.3.16; ASE 3.30", "values": {"formation energy": -0.345}, "vCPU_hours": 0.25, "longest_run": "The learned potentials MACE-MPA-0, PET-MAD, PET-OMat and PET-OMATPES, relaxation in each (2 atoms): 32 s on 4 vCPUs (AMD EPYC)", "time_is_shared_with": ["PET-MAD", "PET-OMat", "MACE-MPA-0"]}], "the local density approximation": [{"method": "LDA", "program": "our DFT code", "notes": ["Its PAW files were made for PBE, and in tests two programs' LDA formation energies typically differed by 0.01 eV per atom, and by 0.02 in oxides."], "values": {"formation energy": -0.363}, "vCPU_hours": 0.073, "longest_run": "Our DFT code, LDA relaxation (3 atoms, 4,000 k-points, 6 steps): 25 s on 4 vCPUs (Intel Xeon)"}], "GGAs": [{"method": "AM05", "program": "VASP 6.6.1", "values": {"formation energy": -0.325}}, {"method": "BLYP", "program": "our DFT code", "values": {"formation energy": -0.355}, "vCPU_hours": 0.073, "longest_run": "Our DFT code, BLYP relaxation (3 atoms, 3,200 k-points, 7 steps): 27 s on 4 vCPUs (Intel Xeon)"}, {"method": "PBE", "program": "VASP 6.6.1", "values": {"formation energy": -0.322}}, {"method": "PBE", "program": "our DFT code", "values": {"formation energy": -0.326}, "vCPU_hours": 0.064, "longest_run": "Our DFT code, PBE relaxation (3 atoms, 3,888 k-points, 6 steps): 19 s on 4 vCPUs (AMD EPYC)"}, {"method": "PBEsol", "program": "our DFT code", "values": {"formation energy": -0.342}, "vCPU_hours": 0.061, "longest_run": "Our DFT code, PBEsol relaxation (3 atoms, 3,888 k-points, 7 steps): 15 s on 4 vCPUs (AMD EPYC)"}, {"method": "PBEsol", "program": "VASP 6.6.1", "values": {"formation energy": -0.341}}, {"method": "revPBE", "program": "our DFT code", "values": {"formation energy": -0.31}, "vCPU_hours": 0.06, "longest_run": "Our DFT code, revPBE relaxation (3 atoms, 3,888 k-points, 6 steps): 17 s on 4 vCPUs (AMD EPYC)"}, {"method": "RPBE", "program": "our DFT code", "values": {"formation energy": -0.305}, "vCPU_hours": 0.06, "longest_run": "Our DFT code, RPBE relaxation (3 atoms, 3,888 k-points, 6 steps): 17 s on 4 vCPUs (AMD EPYC)"}], "GGAs with dispersion forces": [{"method": "BEEF-vdW", "program": "VASP 6.6.1", "values": {"formation energy": -0.284}}, {"method": "optB86b-vdW", "program": "VASP 6.6.1", "values": {"formation energy": -0.34}}, {"method": "optB88-vdW", "program": "VASP 6.6.1", "values": {"formation energy": -0.352}}, {"method": "PBE+D3", "program": "our DFT code", "values": {"formation energy": -0.323}, "vCPU_hours": 0.066, "longest_run": "Our DFT code, PBE+D3 relaxation (3 atoms, 3,888 k-points, 6 steps): 18 s on 4 vCPUs (AMD EPYC)"}, {"method": "rev-vdW-DF2", "program": "VASP 6.6.1", "values": {"formation energy": -0.34}}, {"method": "revPBE+D3", "program": "our DFT code", "values": {"formation energy": -0.301}, "vCPU_hours": 0.072, "longest_run": "Our DFT code, revPBE+D3 relaxation (3 atoms, 4,000 k-points, 6 steps): 18 s on 4 vCPUs (AMD EPYC)"}, {"method": "rVV10", "program": "VASP 6.6.1", "values": {"formation energy": -0.325}}, {"method": "vdW-DF-cx", "program": "VASP 6.6.1", "values": {"formation energy": -0.344}}, {"method": "vdW-DF2", "program": "VASP 6.6.1", "values": {"formation energy": -0.326}}, {"method": "vdW-DF3-opt2", "program": "VASP 6.6.1", "values": {"formation energy": -0.342}}, {"method": "BEEF-vdW, with its ensemble's spread", "program": "VASP 6.6.1", "relaxed_again_from": "r²SCAN", "uncertainty_of_the_calculation": {"formation energy": 0.09}, "values": {"formation energy": -0.284}}], "meta-GGAs": [{"method": "LAK", "program": "VASP 6.6.1", "notes": ["Its formation energy is from hcp Lu (space group P6_3/mmc, ferromagnetic in LAK, unlike the real metal) and fcc Ag (space group Fm-3m)."], "values": {"formation energy": -0.16}}, {"method": "MS2", "program": "VASP 6.6.1", "values": {"formation energy": -0.318}}, {"method": "OFR2", "program": "VASP 6.6.1", "notes": ["In our tests this functional took one or more elements, which it isn't run on, to energies that seem too low by over 0.1 eV per atom. A compound could do the same."], "values": {"formation energy": -0.327}}, {"method": "r²SCAN", "program": "our DFT code", "notes": ["Its formation energy is from hcp Lu (space group P6_3/mmc, ferromagnetic in r²SCAN, unlike the real metal; the moments lower it by about 25 meV per atom) and fcc Ag (space group Fm-3m)."], "values": {"formation energy": -0.312, "cohesive energy": 3.67}, "vCPU_hours": 0.11, "longest_run": "Our DFT code, r²SCAN single point with band energies (3 atoms, 864 k-points, bands at 336 k-points): 15 s on 4 vCPUs (AMD EPYC)"}, {"method": "r²SCAN", "program": "VASP 6.6.1", "notes": ["Its formation energy is from hcp Lu (space group P6_3/mmc, ferromagnetic in r²SCAN, unlike the real metal; the moments lower it by about 25 meV per atom) and fcc Ag (space group Fm-3m)."], "values": {"formation energy": -0.308, "cohesive energy": 3.65}}, {"method": "r²SCAN", "program": "ABINIT 10.8.3", "values": {"formation energy": -0.311}}, {"method": "r²SCAN+D3", "program": "our DFT code", "notes": ["Its formation energy is from hcp Lu (space group P6_3/mmc, ferromagnetic in r²SCAN+D3, unlike the real metal; the moments lower it by about 25 meV per atom) and fcc Ag (space group Fm-3m)."], "values": {"formation energy": -0.314}, "vCPU_hours": 0.098, "longest_run": "Our DFT code, r²SCAN+D3 relaxation (3 atoms, 3,888 k-points, 5 steps): 11 s on 16 vCPUs (AMD EPYC)"}, {"method": "r²SCAN+D4", "program": "our DFT code", "notes": ["Its formation energy is from hcp Lu (space group P6_3/mmc, ferromagnetic in r²SCAN+D4, unlike the real metal; the moments lower it by about 25 meV per atom) and fcc Ag (space group Fm-3m)."], "values": {"formation energy": -0.302}, "vCPU_hours": 0.14, "longest_run": "Our DFT code, r²SCAN+D4 relaxation (3 atoms, 3,888 k-points, 5 steps): 21 s on 16 vCPUs (Intel Xeon)"}, {"method": "r²SCAN+rVV10", "program": "our DFT code", "notes": ["Its formation energy is from hcp Lu (space group P6_3/mmc, ferromagnetic in r²SCAN+rVV10, unlike the real metal; the moments lower it by about 25 meV per atom) and fcc Ag (space group Fm-3m)."], "values": {"formation energy": -0.316, "cohesive energy": 3.96}, "vCPU_hours": 0.11, "longest_run": "Our DFT code, r²SCAN+rVV10 relaxation (3 atoms, 3,888 k-points, 5 steps): 12 s on 16 vCPUs (AMD EPYC)"}, {"method": "SCAN", "program": "VASP 6.6.1", "notes": ["Its formation energy is from hcp Lu (space group P6_3/mmc, ferromagnetic in SCAN, unlike the real metal) and fcc Ag (space group Fm-3m)."], "values": {"formation energy": -0.357}}], "hybrid functionals": [{"method": "B3LYP", "program": "our DFT code", "notes": ["Its formation energy is from hcp Lu (space group P6_3/mmc, ferromagnetic in the lowest state that our search found in B3LYP, unlike the real metal) and fcc Ag (space group Fm-3m)."], "values": {"formation energy": -0.354}, "vCPU_hours": 1.0, "longest_run": "Our DFT code, B3LYP relaxation (3 atoms, 432 k-points, 5 steps): 3.4 min on 16 vCPUs (Intel Xeon)"}, {"method": "HSE06", "program": "our DFT code", "notes": ["Its formation energy is from hcp Lu (space group P6_3/mmc, ferromagnetic in the lowest state that our search found in HSE06, unlike the real metal; the moments lower it by about 45 meV per atom) and fcc Ag (space group Fm-3m)."], "values": {"formation energy": -0.312}, "vCPU_hours": 1.3, "longest_run": "Our DFT code, HSE06 relaxation (3 atoms, 432 k-points, 5 steps): 4.5 min on 16 vCPUs (Intel Xeon)"}, {"method": "HSE06", "program": "VASP 6.6.1", "notes": ["Its formation energy is from hcp Lu (space group P6_3/mmc, ferromagnetic in the lowest state that our search found in HSE06, unlike the real metal; the moments lower it by about 45 meV per atom) and fcc Ag (space group Fm-3m)."], "values": {"formation energy": -0.309}}, {"method": "HSE06+D3", "program": "our DFT code", "notes": ["Its formation energy is from hcp Lu (space group P6_3/mmc, ferromagnetic in the lowest state that our search found in HSE06+D3, unlike the real metal; the moments lower it by about 45 meV per atom) and fcc Ag (space group Fm-3m)."], "values": {"formation energy": -0.331}, "vCPU_hours": 1.2, "longest_run": "Our DFT code, HSE06+D3 relaxation (3 atoms, 432 k-points, 5 steps): 4.3 min on 16 vCPUs (Intel Xeon)"}, {"method": "HSEsol", "program": "our DFT code", "notes": ["Its formation energy is from hcp Lu (space group P6_3/mmc, ferromagnetic in the lowest state that our search found in HSEsol, unlike the real metal) and fcc Ag (space group Fm-3m)."], "values": {"formation energy": -0.337}, "vCPU_hours": 0.51, "longest_run": "Our DFT code, HSEsol relaxation (3 atoms, 432 k-points, 4 steps): 88 s on 16 vCPUs (AMD EPYC)"}, {"method": "PBE0", "program": "our DFT code", "notes": ["Its formation energy is from hcp Lu (space group P6_3/mmc, ferromagnetic in the lowest state that our search found in PBE0, unlike the real metal) and fcc Ag (space group Fm-3m)."], "values": {"formation energy": -0.315}, "vCPU_hours": 0.72, "longest_run": "Our DFT code, PBE0 relaxation (3 atoms, 432 k-points, 5 steps): 2.2 min on 16 vCPUs (AMD EPYC)"}, {"method": "r²SCAN0", "program": "our DFT code", "notes": ["Its formation energy is from hcp Lu (space group P6_3/mmc, ferromagnetic in the lowest state that our search found in r²SCAN0, unlike the real metal) and fcc Ag (space group Fm-3m)."], "values": {"formation energy": -0.303}, "vCPU_hours": 1.2, "longest_run": "Our DFT code, r²SCAN0 relaxation (3 atoms, 432 k-points, 4 steps): 3.9 min on 16 vCPUs (AMD EPYC)"}, {"method": "r²SCANh", "program": "our DFT code", "values": {"formation energy": -0.31}, "vCPU_hours": 1.2, "longest_run": "Our DFT code, r²SCANh relaxation (3 atoms, 432 k-points, 4 steps): 3.9 min on 16 vCPUs (Intel Xeon)", "notes_on_the_results": {"notes": ["Its formation energy is from hcp Lu (space group P6_3/mmc, ferromagnetic in the lowest state that our search found in r²SCANh, unlike the real metal) and fcc Ag (space group Fm-3m)."]}}], "the RPA": [{"method": "RPA", "program": "VASP 6.6.1", "structure_from": "r²SCAN", "uncertainty_of_the_calculation": {"formation energy": 0.14, "cohesive energy": 0.18}, "notes": ["The RPA's orbitals, r²SCAN's and not PBEsol's, were chosen here partly because they matched measured energies and volumes slightly better, in tests that may have included this crystal."], "values": {"formation energy": -0.28, "cohesive energy": 3.46}}]}, "without_a_value": [{"methods": ["revTPSS in VASP"], "why": "Our set-up doesn't run it."}, {"methods": ["r²SCAN-L in VASP"], "why": "Our set-up doesn't run it."}, {"methods": ["AFQMC on cohesion, on r²SCAN in our DFT code"], "why": "Our set-up doesn't run it: This set-up of AFQMC has no energy for a free atom of Lu."}, {"methods": ["diffusion Monte Carlo on cohesion, on r²SCAN in our DFT code"], "why": "Our set-up doesn't run it: This tool has no energy for a free atom of Lu."}]}